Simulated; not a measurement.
{"series": "Responses to fields and strains: Al0.67Sc0.33N with n Mg on cation sites and n Hf on cation sites, in a cell of 48 formula units, stress-free", "what_changes": "the number n", "about": "These values are gathered from the members' own records, and the series may have further members that aren't given here. A pair of members is compared in the methods that have both. The methods disagree on it if two put it in opposite orders, each by more than any stated margin, and it's otherwise too close to tell if one is within that margin. Signs are counted likewise. A percentage is null where the mean size is within the margin. Agreement between methods doesn't show that they're right.", "quantities": [{"quantity": "the wurtzite phase's static permittivity along c", "methods_and_checks": ["DFT, for one domain at 0 K, from structures that the learned potential PET-MAD proposed. Each functional has its own relaxations. Against measurements, the static permittivity of stress-free cells in r²SCAN+rVV10 had errors of −35 to +15% (9 values) in AlN and its alloys."], "members": [{"member": "n = 0 (Al32Sc16N48)", "r²SCAN+rVV10": 12.93, "r²SCAN": 12.89, "PBEsol": 13.91, "LDA": 13.76, "HSE06": 12.78}, {"member": "n = 1 (Al30Sc16HfMgN48)", "r²SCAN+rVV10": 13.39, "r²SCAN": 13.33, "PBEsol": 14.45, "LDA": 14.34, "HSE06": 13.22}, {"member": "n = 2 (Al28Sc16Hf2Mg2N48)", "r²SCAN+rVV10": 13.61, "r²SCAN": 13.52, "PBEsol": 14.81, "LDA": 14.81, "HSE06": 13.44}, {"member": "n = 4 (Al24Sc16Hf4Mg4N48)", "r²SCAN+rVV10": 15.83, "r²SCAN": 15.43, "HSE06": 15.6}], "agreement": {"margin": 0.05, "all methods": {"on_each_member's_sign": {"agree": 4, "disagree": 0}, "on_each_pair's_order": {"agree": 6, "disagree": 0}}, "r²SCAN against r²SCAN+rVV10": {"on_each_member's_sign": {"agree": 4, "disagree": 0}, "on_each_pair's_order": {"agree": 6, "disagree": 0}, "mean_difference": -0.147, "mean_absolute_difference_as_percent_of_the_mean_size": 1.1, "mean_absolute_difference_in_changes_between_members_as_percent_of_their_mean_size": 12.4}, "HSE06 against r²SCAN+rVV10": {"on_each_member's_sign": {"agree": 4, "disagree": 0}, "on_each_pair's_order": {"agree": 6, "disagree": 0}, "mean_difference": -0.18, "mean_absolute_difference_as_percent_of_the_mean_size": 1.3, "mean_absolute_difference_in_changes_between_members_as_percent_of_their_mean_size": 2.7}, "PBEsol against r²SCAN+rVV10": {"on_each_member's_sign": {"agree": 3, "disagree": 0}, "on_each_pair's_order": {"agree": 3, "disagree": 0}, "mean_difference": 1.08, "mean_absolute_difference_as_percent_of_the_mean_size": 8.1, "mean_absolute_difference_in_changes_between_members_as_percent_of_their_mean_size": 32.4}, "LDA against r²SCAN+rVV10": {"on_each_member's_sign": {"agree": 3, "disagree": 0}, "on_each_pair's_order": {"agree": 3, "disagree": 0}, "mean_difference": 0.993, "mean_absolute_difference_as_percent_of_the_mean_size": 7.5, "mean_absolute_difference_in_changes_between_members_as_percent_of_their_mean_size": 54.4}}}, {"quantity": "the wurtzite phase's e33, in C/m²", "methods_and_checks": ["DFT, for one domain at 0 K, from structures that the learned potential PET-MAD proposed. Each functional has its own relaxations. Against measurements, the constants e of stress-free cells in r²SCAN+rVV10 had errors of −13 to +24% (14 values) in AlN and its alloys."], "members": [{"member": "n = 0 (Al32Sc16N48)", "r²SCAN+rVV10": 2.52, "r²SCAN": 2.41, "PBEsol": 2.69, "LDA": 2.85, "HSE06": 2.53}, {"member": "n = 1 (Al30Sc16HfMgN48)", "r²SCAN+rVV10": 2.62, "r²SCAN": 2.5, "PBEsol": 2.81, "LDA": 3.0, "HSE06": 2.62}, {"member": "n = 2 (Al28Sc16Hf2Mg2N48)", "r²SCAN+rVV10": 2.72, "r²SCAN": 2.58, "PBEsol": 2.96, "LDA": 3.2, "HSE06": 2.72}, {"member": "n = 4 (Al24Sc16Hf4Mg4N48)", "r²SCAN+rVV10": 3.44, "r²SCAN": 3.21, "HSE06": 3.41}], "agreement": {"margin": 0.015, "all methods": {"on_each_member's_sign": {"agree": 4, "disagree": 0}, "on_each_pair's_order": {"agree": 6, "disagree": 0}}, "r²SCAN against r²SCAN+rVV10": {"on_each_member's_sign": {"agree": 4, "disagree": 0}, "on_each_pair's_order": {"agree": 6, "disagree": 0}, "mean_difference": -0.15, "mean_absolute_difference_as_percent_of_the_mean_size": 5.3, "mean_absolute_difference_in_changes_between_members_as_percent_of_their_mean_size": 13.3}, "HSE06 against r²SCAN+rVV10": {"on_each_member's_sign": {"agree": 4, "disagree": 0}, "on_each_pair's_order": {"agree": 6, "disagree": 0}, "mean_difference": -0.005, "mean_absolute_difference_as_percent_of_the_mean_size": 0.4, "mean_absolute_difference_in_changes_between_members_as_percent_of_their_mean_size": 4.2}, "PBEsol against r²SCAN+rVV10": {"on_each_member's_sign": {"agree": 3, "disagree": 0}, "on_each_pair's_order": {"agree": 3, "disagree": 0}, "mean_difference": 0.2, "mean_absolute_difference_as_percent_of_the_mean_size": 7.6, "mean_absolute_difference_in_changes_between_members_as_percent_of_their_mean_size": 35.0}, "LDA against r²SCAN+rVV10": {"on_each_member's_sign": {"agree": 3, "disagree": 0}, "on_each_pair's_order": {"agree": 3, "disagree": 0}, "mean_difference": 0.397, "mean_absolute_difference_as_percent_of_the_mean_size": 15.1, "mean_absolute_difference_in_changes_between_members_as_percent_of_their_mean_size": 75.0}}}, {"quantity": "the wurtzite phase's d33 with its plane clamped, in pm/V", "methods_and_checks": ["DFT, for one domain at 0 K, from structures that the learned potential PET-MAD proposed. Each functional has its own relaxations. Against measurements, the constants d of stress-free cells in r²SCAN+rVV10 had errors of −22 to +28% (9 values) in AlN and its alloys."], "members": [{"member": "n = 0 (Al32Sc16N48)", "r²SCAN+rVV10": 12.06, "r²SCAN": 11.32, "PBEsol": 14.52, "LDA": 15.29, "HSE06": 12.17}, {"member": "n = 1 (Al30Sc16HfMgN48)", "r²SCAN+rVV10": 13.16, "r²SCAN": 12.29, "PBEsol": 16.12, "LDA": 17.11, "HSE06": 13.24}, {"member": "n = 2 (Al28Sc16Hf2Mg2N48)", "r²SCAN+rVV10": 14.58, "r²SCAN": 13.45, "PBEsol": 18.54, "LDA": 20.4, "HSE06": 14.62}, {"member": "n = 4 (Al24Sc16Hf4Mg4N48)", "r²SCAN+rVV10": 24.58, "r²SCAN": 21.55, "HSE06": 24.32}], "agreement": {"margin": 0.05, "all methods": {"on_each_member's_sign": {"agree": 4, "disagree": 0}, "on_each_pair's_order": {"agree": 6, "disagree": 0}}, "r²SCAN against r²SCAN+rVV10": {"on_each_member's_sign": {"agree": 4, "disagree": 0}, "on_each_pair's_order": {"agree": 6, "disagree": 0}, "mean_difference": -1.44, "mean_absolute_difference_as_percent_of_the_mean_size": 9.0, "mean_absolute_difference_in_changes_between_members_as_percent_of_their_mean_size": 18.3}, "HSE06 against r²SCAN+rVV10": {"on_each_member's_sign": {"agree": 4, "disagree": 0}, "on_each_pair's_order": {"agree": 6, "disagree": 0}, "mean_difference": -0.0075, "mean_absolute_difference_as_percent_of_the_mean_size": 0.8, "mean_absolute_difference_in_changes_between_members_as_percent_of_their_mean_size": 3.0}, "PBEsol against r²SCAN+rVV10": {"on_each_member's_sign": {"agree": 3, "disagree": 0}, "on_each_pair's_order": {"agree": 3, "disagree": 0}, "mean_difference": 3.13, "mean_absolute_difference_as_percent_of_the_mean_size": 23.6, "mean_absolute_difference_in_changes_between_members_as_percent_of_their_mean_size": 59.5}, "LDA against r²SCAN+rVV10": {"on_each_member's_sign": {"agree": 3, "disagree": 0}, "on_each_pair's_order": {"agree": 3, "disagree": 0}, "mean_difference": 4.33, "mean_absolute_difference_as_percent_of_the_mean_size": 32.7, "mean_absolute_difference_in_changes_between_members_as_percent_of_their_mean_size": 102.8}}}, {"quantity": "the wurtzite phase's thickness coupling kt², in %", "methods_and_checks": ["DFT, for one domain at 0 K, from structures that the learned potential PET-MAD proposed. Each functional has its own relaxations. Against measurements, the coupling of stress-free cells in r²SCAN+rVV10 had errors of −4 to +94% (7 values) in AlN and its alloys."], "members": [{"member": "n = 0 (Al32Sc16N48)", "r²SCAN+rVV10": 21.0, "r²SCAN": 19.3, "PBEsol": 24.0, "LDA": 26.4, "HSE06": 21.4}, {"member": "n = 1 (Al30Sc16HfMgN48)", "r²SCAN+rVV10": 22.5, "r²SCAN": 20.7, "PBEsol": 26.1, "LDA": 28.8, "HSE06": 22.9}, {"member": "n = 2 (Al28Sc16Hf2Mg2N48)", "r²SCAN+rVV10": 24.7, "r²SCAN": 22.5, "PBEsol": 29.5, "LDA": 33.2, "HSE06": 25.0}, {"member": "n = 4 (Al24Sc16Hf4Mg4N48)", "r²SCAN+rVV10": 37.6, "r²SCAN": 33.6, "HSE06": 37.5}], "agreement": {"margin": 0.15, "all methods": {"on_each_member's_sign": {"agree": 4, "disagree": 0}, "on_each_pair's_order": {"agree": 6, "disagree": 0}}, "r²SCAN against r²SCAN+rVV10": {"on_each_member's_sign": {"agree": 4, "disagree": 0}, "on_each_pair's_order": {"agree": 6, "disagree": 0}, "mean_difference": -2.42, "mean_absolute_difference_as_percent_of_the_mean_size": 9.2, "mean_absolute_difference_in_changes_between_members_as_percent_of_their_mean_size": 14.0}, "HSE06 against r²SCAN+rVV10": {"on_each_member's_sign": {"agree": 4, "disagree": 0}, "on_each_pair's_order": {"agree": 6, "disagree": 0}, "mean_difference": 0.25, "mean_absolute_difference_as_percent_of_the_mean_size": 1.1, "mean_absolute_difference_in_changes_between_members_as_percent_of_their_mean_size": 3.1}, "PBEsol against r²SCAN+rVV10": {"on_each_member's_sign": {"agree": 3, "disagree": 0}, "on_each_pair's_order": {"agree": 3, "disagree": 0}, "mean_difference": 3.8, "mean_absolute_difference_as_percent_of_the_mean_size": 16.7, "mean_absolute_difference_in_changes_between_members_as_percent_of_their_mean_size": 48.6}, "LDA against r²SCAN+rVV10": {"on_each_member's_sign": {"agree": 3, "disagree": 0}, "on_each_pair's_order": {"agree": 3, "disagree": 0}, "mean_difference": 6.73, "mean_absolute_difference_as_percent_of_the_mean_size": 29.6, "mean_absolute_difference_in_changes_between_members_as_percent_of_their_mean_size": 83.8}}}, {"quantity": "the wurtzite phase's C33, in GPa", "methods_and_checks": ["DFT, for one domain at 0 K, from structures that the learned potential PET-MAD proposed. Each functional has its own relaxations. Against measurements, the stiffness of stress-free cells in r²SCAN+rVV10 had errors of −16 to +14% (19 values) in AlN and its alloys."], "members": [{"member": "n = 0 (Al32Sc16N48)", "r²SCAN+rVV10": 209.0, "r²SCAN": 213.0, "PBEsol": 185.0, "LDA": 187.0, "HSE06": 208.0}, {"member": "n = 1 (Al30Sc16HfMgN48)", "r²SCAN+rVV10": 199.0, "r²SCAN": 203.0, "PBEsol": 174.0, "LDA": 175.0, "HSE06": 198.0}, {"member": "n = 2 (Al28Sc16Hf2Mg2N48)", "r²SCAN+rVV10": 186.0, "r²SCAN": 192.0, "PBEsol": 160.0, "LDA": 157.0, "HSE06": 186.0}, {"member": "n = 4 (Al24Sc16Hf4Mg4N48)", "r²SCAN+rVV10": 140.0, "r²SCAN": 149.0, "HSE06": 140.0}], "agreement": {"margin": 1.5, "all methods": {"on_each_member's_sign": {"agree": 4, "disagree": 0}, "on_each_pair's_order": {"agree": 6, "disagree": 0}}, "r²SCAN against r²SCAN+rVV10": {"on_each_member's_sign": {"agree": 4, "disagree": 0}, "on_each_pair's_order": {"agree": 6, "disagree": 0}, "mean_difference": 5.75, "mean_absolute_difference_as_percent_of_the_mean_size": 3.1, "mean_absolute_difference_in_changes_between_members_as_percent_of_their_mean_size": 7.7}, "HSE06 against r²SCAN+rVV10": {"on_each_member's_sign": {"agree": 4, "disagree": 0}, "on_each_pair's_order": {"agree": 6, "disagree": 0}, "mean_difference": -0.5, "mean_absolute_difference_as_percent_of_the_mean_size": 0.3, "mean_absolute_difference_in_changes_between_members_as_percent_of_their_mean_size": 1.8}, "PBEsol against r²SCAN+rVV10": {"on_each_member's_sign": {"agree": 3, "disagree": 0}, "on_each_pair's_order": {"agree": 3, "disagree": 0}, "mean_difference": -25.0, "mean_absolute_difference_as_percent_of_the_mean_size": 12.6, "mean_absolute_difference_in_changes_between_members_as_percent_of_their_mean_size": 8.7}, "LDA against r²SCAN+rVV10": {"on_each_member's_sign": {"agree": 3, "disagree": 0}, "on_each_pair's_order": {"agree": 3, "disagree": 0}, "mean_difference": -25.0, "mean_absolute_difference_as_percent_of_the_mean_size": 12.6, "mean_absolute_difference_in_changes_between_members_as_percent_of_their_mean_size": 30.4}}}]}